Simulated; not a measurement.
{"formula": "Sr5Ni2", "space_group": "C2/c", "property": "electric field gradients and quadrupole couplings", "method": {"name": "r²SCAN", "program": "our DFT code", "known_error": "In our tests on 74 crystals, 83 quadrupole couplings of various elements lay typically 10% from the measured ones, and within 25% four times in five, though small ones can be far off."}, "notes": ["The gradients are for atoms at rest. Vzz is the tensor's principal value of largest size. A coupling is the size of eQVzz/h, for the isotope's tabulated quadrupole moment Q (Stone, IAEA, INDC(NDS)-0833, 2021). A site's number counts its element's sites in the structure's order.", "The gradient at Ni is less sure than the known error says. In our repeats of gradients over 0.3 × 10²¹ V/m² that passed our other checks, our DFT code's and VASP's sizes differed by over a quarter at 17 of 48 sites of Ni and 12 of 44 of Ir, against 4% of all others."], "caution": "Some of these results are doubtful; see the notes after them.", "structure": {"cell": {"a": 17.774, "b": 7.12, "c": 7.967, "beta": 96.6}, "sites": [["Sr", "4e", 0, 0.0619, 0.25], ["Sr", "8f", 0.0934, 0.4102, 0.9108], ["Sr", "8f", 0.2118, 0.0762, 0.3232], ["Ni", "8f", 0.1137, 0.2129, 0.5861]], "relaxed_in": "r²SCAN", "starting_structure": "a guess, made by putting other elements into a known structure and scaling its cell"}, "values": {"sites": {"Sr1": {"Vzz_1e21_V_per_m2": -2.59, "asymmetry": 0.51, "isotope": "87Sr", "quadrupole_coupling_size_MHz": 19.1, "highest_NQR_line_MHz": 3.11}, "Sr2": {"Vzz_1e21_V_per_m2": -3.64, "asymmetry": 0.49, "isotope": "87Sr", "quadrupole_coupling_size_MHz": 26.9, "highest_NQR_line_MHz": 4.39}, "Sr3": {"Vzz_1e21_V_per_m2": 3.07, "asymmetry": 0.67, "isotope": "87Sr", "quadrupole_coupling_size_MHz": 22.7, "highest_NQR_line_MHz": 3.64}, "Ni": {"Vzz_1e21_V_per_m2": -2.42, "asymmetry": 0.44, "Vzz_axis": "at 78° to its shortest bond (to Sr)", "isotope": "61Ni", "quadrupole_coupling_size_MHz": 9.49, "highest_NQR_line_MHz": 4.89}}}, "ground_state": {"method": "r²SCAN", "program": "our DFT code", "energy_above_hull_meV_per_atom": 115, "magnetic_order": "none"}, "notes_on_the_results": {"notes": ["By Löwdin's projections, Ni's d orbitals hold 9.01 electrons, and dxy + dx²−y² − (dxz + dyz)/2 − dz² is −0.02, with z along the axis of Vzz. These counts move charge from anions to cations, so they compare only between sites with like neighbours, and to about 0.03 electron. A positive imbalance makes Vzz more positive, but uneven p orbitals, which aren't counted, often outweigh it.", "At Sr1, Sr2 and Sr3, a coarser mesh of k-points may change the gradient by up to a quarter, or by 0.04 × 10²¹ V/m² where it is small."]}, "run_times": {"this_property": ["Our DFT code, r²SCAN single point with electric field gradients, 2 runs (14 atoms): 24 s (192 k-points) and 50 s (384 k-points) on 16 vCPUs (AMD EPYC).", "Our DFT code, r²SCAN single point (14 atoms, 192 k-points): 31 s on 16 vCPUs (AMD EPYC).", "Together these used 28 vCPU-minutes."]}}